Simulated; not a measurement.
{"formula": "Zr2TiO6", "space_group": "P4_2/mnm", "property": "lattice thermal conductivity", "of": {"temperature_K": 300}, "method": {"name": "the phonons' Boltzmann equation with three-phonon, four-phonon and isotope scattering, and wave-like tunnelling between branches, on forces from r²SCAN", "program": "The DFT code, phono3py 4.13 and FourPhonon 1.3, with our own scripts for the force constants", "known_error": "In our test of r²SCAN near 300 K on 7 crystals with such strongly damped phonons, it was typically a factor of 1.4 from the measured value, and mostly too low."}, "notes": ["Zr and Ti are ordered here on sites with like surroundings, over which a real sample may mix them at random. The conductivity is the ordered model's. Scattering by disorder is left out, so the disordered alloy's may be several times lower, above all where it mixes unlike masses.", "The conductivity is a mean over directions, for the perfect lattice as it is at 0 K, whether or not that survives to this temperature.", "The force constants were fitted to the forces in 66 randomly displaced supercells, with Born charges found by perturbation theory with r²SCAN.", "The strongest bonds set the cubic forces' share, which says little of a loosely held atom.", "The carriers' medians are weighted by the heat that each mode carries, and that of the free path needn't be the product of the other two. These medians follow whichever modes still carry the heat, so more scattering can raise them.", "Branches are counted from the lowest at each wavevector.", "The phonons' mesh has 405 wavevectors, and a listed mode's share of the heat is that of all its equivalent wavevectors together. The modes nearest Γ also stand for the longer waves that the mesh misses, so their shares, and those of the lowest frequencies, depend on the mesh. The four-phonon rates are sampled at random, so the lifetime and share of a mode that is scattered mostly that way can be far off.", "Tunnelling between branches is in the conductivity, and is left out of the shares of the heat and of the medians.", "The grains' walls are taken to scatter every phonon. The values by axis within one grain have the bulk crystal's tunnelling.", "An element's sites are numbered in the order in which the structure lists them.", "Wavevectors q are in the reciprocal axes of the conventional cell.", "The remaining notes are on the crystal's structure and ground state.", "The gap in r²SCAN is typically 20 to 30% too narrow, by our tests."], "caution": "Some of these results are doubtful; see the notes after them.", "structure": {"cell": {"a": 4.776, "c": 9.473}, "sites": [["Zr", "4e", 0, 0, 0.3327], ["Ti", "2a", 0, 0, 0], ["O", "4f", 0.2951, 0.2951, 0], ["O", "8j", 0.3099, 0.3099, 0.3425]], "relaxed_in": "r²SCAN", "starting_structure": "a calculated one from the Alexandria database"}, "values": {"conductivity_W_per_m_K": 4.6, "conductivity_by_axis_W_per_m_K": {"a": 4.4, "b": 4.4, "c": 5.0}, "isotopically_pure_conductivity_W_per_m_K": 4.7, "conductivity_in_100_nm_grains_W_per_m_K": 3.9, "conductivity_by_axis_within_one_100_nm_grain_W_per_m_K": {"a": 3.8, "b": 3.8, "c": 4.2}, "frequency_below_which_heat_is_carried_in_100_nm_grains_cm-1": {"50%": 119, "90%": 291}, "percent_of_heat_by_the_lowest_three_branches_in_100_nm_grains": 37, "lattice_thermal_diffusivity_mm2_per_s": 1.7, "isochoric_heat_capacity_MJ_per_m3_K": 2.66, "heat_carriers": {"median_free_path_nm": 5.5, "median_speed_km_per_s": 3.8, "median_lifetime_ps": 1.5, "percent_of_heat_capacity_that_carries_half_the_heat": 2.4}, "frequency_below_which_heat_is_carried_cm-1": {"50%": 96, "90%": 266}, "percent_of_heat_by_frequency_cm-1": {"0 to 50": 18, "50 to 100": 32, "100 to 150": 20, "150 to 200": 8, "200 to 250": 9, "250 to 300": 5, "300 to 350": 2, "350 to 400": 2, "over 400": 4}, "percent_of_heat_by_branch": {"1": 20, "2": 15, "3": 12, "4": 3, "5": 6, "6": 4, "7 to 54": 42}, "modes_that_carry_the_most_heat": [{"branch": 1, "at": "q = (1/9, 0, 0)", "equivalent_wavevectors": 4, "frequency_cm-1": 34, "speed_km_per_s": 4.1, "lifetime_ps": 44, "percent_of_heat": 7.4}, {"branch": 3, "at": "q = (0, 0, 1/5)", "equivalent_wavevectors": 2, "frequency_cm-1": 69, "speed_km_per_s": 9.6, "lifetime_ps": 14, "percent_of_heat": 5.4}, {"branch": 1, "at": "q = (1/9, 0, 1/5)", "equivalent_wavevectors": 8, "frequency_cm-1": 44, "speed_km_per_s": 4.0, "lifetime_ps": 12, "percent_of_heat": 2.9}, {"branch": 3, "at": "q = (1/9, 0, 0)", "equivalent_wavevectors": 4, "frequency_cm-1": 56, "speed_km_per_s": 7.0, "lifetime_ps": 5.9, "percent_of_heat": 2.8}, {"branch": 5, "at": "q = (1/9, 0, 1/5)", "equivalent_wavevectors": 8, "frequency_cm-1": 88, "speed_km_per_s": 7.2, "lifetime_ps": 2.8, "percent_of_heat": 2.4}, {"branch": 2, "at": "q = (1/9, 1/9, 0)", "equivalent_wavevectors": 4, "frequency_cm-1": 46, "speed_km_per_s": 3.7, "lifetime_ps": 20, "percent_of_heat": 2.3}, {"branch": 2, "at": "q = (1/9, 0, 1/5)", "equivalent_wavevectors": 8, "frequency_cm-1": 56, "speed_km_per_s": 5.1, "lifetime_ps": 5.3, "percent_of_heat": 2.2}, {"branch": 2, "at": "q = (1/9, 0, 0)", "equivalent_wavevectors": 4, "frequency_cm-1": 49, "speed_km_per_s": 6.2, "lifetime_ps": 5.5, "percent_of_heat": 2.0}], "heat_capacity_weighted_anharmonic_linewidth_percent_of_frequency": 5.1, "cubic_forces_at_classical_thermal_displacements_percent_of_harmonic": 14, "four_phonon_percent_of_heat_carrying_phonons_scattering": 18, "tunnelling_percent_of_conductivity": 19}, "ground_state": {"method": "r²SCAN", "program": "dft", "energy_above_hull_meV_per_atom": 66, "magnetic_order": "none"}, "notes_on_the_results": {"notes": ["The conductivity would be 19% higher without four-phonon scattering, and unchanged in the relaxation-time approximation.", "Our own correction for the longest sound waves, which phono3py's mesh samples poorly, gives 10% of the conductivity.", "Tunnelling isn't calculated again for the mean values without four-phonon scattering, with one isotope of each element and in grains, but is held at 0.89 W/(m K).", "By the fitted force constants, the lowest optical mode at Γ is 78 cm⁻¹, moving the atoms mostly perpendicular to c, with 95% of its kinetic energy on Zr; and the lowest mode of the waves that double the cell, at M, is 50 cm⁻¹, moving the atoms mostly perpendicular to c, with 83% of its kinetic energy on Zr and 17% on O (11% on O2).", "At 300 K its phonons are strongly damped. Heat then also shifts their frequencies, which is left out, and can change the value by a third or more.", "A separate calculation of its harmonic spectrum, by frozen waves, found no imaginary mode at its own wavevectors."]}, "run_times": {"this_property": ["Drawing of randomly displaced supercells: 2 s on 4 vCPUs (Intel Xeon).", "r²SCAN single point, 62 runs: from 9 s (54 atoms, 2×2×2 k-mesh) to 55 s (90 atoms, 2×2×2 k-mesh) on 16 vCPUs (AMD EPYC), summing to 18 min.", "r²SCAN single point, 8 runs: from 19 s to 25 s (both of those: 72 atoms, 4 k-points) on 4 vCPUs (AMD EPYC), summing to 2.9 min.", "r²SCAN DFPT permittivity and Born charges with their ground state (18 atoms, 75 k-points, further k-points of its own for the field's response): 25 s on 4 vCPUs (AMD EPYC 9R14).", "phono3py and FourPhonon, phonon Boltzmann transport with three-phonon scattering and randomly sampled four-phonon processes, after a fit of force constants to given forces (18 atoms, 405 three-phonon q-points): 2.2 min on 16 vCPUs (Intel Xeon).", "Together these used 5.5 vCPU-hours."]}}